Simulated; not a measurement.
{"material": "amorphous Sr₃₉Si₃₂Al₂₉ oxide", "family": "silicate, aluminate and oxynitride glasses", "design": {"Al": 29, "Mg": 0, "Sr": 39, "La": 0, "Y": 0, "Sc": 0, "Ta": 0, "Ti": 0, "nitrogen": 0}, "nominal_atomic_percent": {"Sr": 15.82, "Si": 12.98, "Al": 11.77, "O": 59.43}, "method": "A learned potential (a NEP fitted to r²SCAN) cooled 16 melts of about 400 atoms from 3520 K at 7 K/ps in LAMMPS. Anions were kept from pairing in the melts, and any percentage of N in the name is of the anions. The densities and neighbours are the potential's, at 300 K, over the 16 that stayed amorphous. The mean coordination counts the anions around a cation, which lie within 2.4 Å of Al, 2.1 Å of Si and 3.3 Å of Sr. The neighbours are counted in the same way. The rest are means over small cells, which the potential quenched faster. r²SCAN in the DFT code relaxed the atoms without spin, in a cell whose volume the potential had set, and HSE06 was run on the result. A gap lies between a cell's highest filled and lowest empty levels at Γ, so tail and defect states count. The formation energy is from the elements' crystals and O₂ and N₂ molecules, with no correction. The quench is many orders of magnitude faster than any real melt's, and the glass has no hydrogen or pores, so a deposited film may be denser or lighter. This composition may crystallise or unmix when it is really melted.", "check_against_measurements": {"summary": "This method's density was compared with 56 measurements on bulk silicate, aluminate and oxynitride glasses, of which 23 were new after the potential's last refit. It was 4% low on average and 11% low at worst, in the only glass with Ta, and a change between two glasses was off by 3.7% (root mean square). Only one glass had Ti, and every one with nitrogen also had Mg, Sr, Sc, Y or La. The number density is the same quantity over the known mean mass, so it has the same errors. No deposited film was compared, and nor was any gap, formation energy or coordination number.", "properties": {"density": {"bar": "met", "least_change_taken_as_resolved": "8%"}, "number density": {"bar": "met", "least_change_taken_as_resolved": "8%"}}}, "density_g_per_cm3": {"mean": 3.409, "standard_error": 0.01}, "atoms_per_nm3": {"mean": 68.013, "standard_error": 0.196}, "mean_coordination": {"mean": 5.161, "standard_error": 0.017}, "formation_energy_ev_per_atom": {"mean": -3.176, "standard_error": 0.004}, "r2scan_gap_ev": {"mean": 4.16, "standard_error": 0.095}, "hse06_gap_ev": {"mean": 5.211, "standard_error": 0.097}, "each_glass_density_g_per_cm3": [3.413, 3.426, 3.406, 3.4, 3.454, 3.334, 3.466, 3.433, 3.429, 3.346, 3.448, 3.352, 3.397, 3.451, 3.421, 3.368], "neighbours": {"Al": {"O": {"number": 4.056, "distance_angstrom": 1.773}}, "Si": {"O": {"number": 4.0, "distance_angstrom": 1.638}}, "Sr": {"O": {"number": 6.938, "distance_angstrom": 2.68}}}, "small_cells": {"asked": 6, "relaxed": 6, "with_hse06": 6, "whose_relaxation_ended_early": 0, "with_crystalline_order": 0}, "run_times": ["a learned potential's quench at 7 K/ps in LAMMPS, 4 melts to a run, 4 runs (397 to 404 atoms): 2,195 to 2,244 s each on 4 vCPUs (AMD EPYC).", "a learned potential's quench of 6 small cells in LAMMPS (81 atoms): 130 s on 4 vCPUs (AMD EPYC).", "r²SCAN relaxation, 6 runs (79 to 84 atoms): 24 to 47 s each on 16 vCPUs (AMD EPYC, Intel Xeon).", "r²SCAN single point, 6 runs (79 to 84 atoms): 6 to 15 s each on 16 vCPUs (AMD EPYC, Intel Xeon).", "HSE06 single point, 6 runs (79 to 84 atoms): 13 to 34 s each on 16 vCPUs (AMD EPYC, Intel Xeon)."]}